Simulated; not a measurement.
{"series": "MoO(OH)* → MoO2* + H*, on the clean faces of conductors", "what_changes": "the face", "about": "These values are gathered from the members' own records, and the series may have further members that aren't given here. A pair of members is compared in the methods that have both. The methods disagree on it if two put it in opposite orders, each by more than any stated margin, and it's otherwise too close to tell if one is within that margin. Signs are counted likewise. A percentage is null where the mean size is within the margin. Agreement between methods doesn't show that they're right.", "quantities": [{"quantity": "the reaction's energy, in eV", "methods_and_checks": ["Plane-wave PAW DFT. rev-vdW-DF2 made the structures and vibrations, from starts that learned potentials proposed, and r²SCAN+rVV10, optB88-vdW and RPBE are single points on those structures. optB88-vdW is close kin to rev-vdW-DF2, so their agreement shows little, and RPBE has no dispersion, so it binds large fragments too weakly. A star marks what is adsorbed. Each fragment is alone in its cell on a clean face, where a film that grows is crowded and rough. Energies are electronic, with no zero-point energy unless they say so. Against 9 binding energies of H, O and small molecules on Ru, Rh and Ir, derived from measurements, the mean absolute error was 0.33 eV (29% of the mean size) in rev-vdW-DF2, 0.49 (43%) in r²SCAN+rVV10, 0.33 (29%) in optB88-vdW and 0.29 (25%) in RPBE. In rev-vdW-DF2, all of them were too strong. RPBE's error is mostly that of NH₃ and two alkanes, which it binds too weakly or not at all. In rev-vdW-DF2, 7 differences between them of over 0.2 eV (0.61 on average) were 25% off, and 100% had the right sign. So rev-vdW-DF2 missed our pass mark (0.2 eV and 25%, with differences under 50% off and 85% right in sign). Trends between faces are barely tested. No measured case had a halogen, a precursor or a large ligand, or was on Mo or a compound. In all 26 whole reactions that were checked against tabulated enthalpies (of metal halides, carbonyls and RuO₄), all four methods put the way from the gaseous precursor to the film too far uphill, by a mean 1.6 to 1.9 eV a molecule (47% to 57% of the mean size). Their spread doesn't show this error, and how it's shared among the steps is unknown."], "members": [{"member": "Mo(110)", "rev-vdW-DF2": -0.96, "r²SCAN+rVV10": -1.06, "optB88-vdW": -0.94, "RPBE": -0.77}, {"member": "Mo(111)", "rev-vdW-DF2": -0.71, "r²SCAN+rVV10": -0.76, "optB88-vdW": -0.73, "RPBE": -0.58}, {"member": "Mo(321)", "rev-vdW-DF2": -1.37, "r²SCAN+rVV10": -1.48, "optB88-vdW": -1.38, "RPBE": -1.26}, {"member": "Mo₃Si(110)", "rev-vdW-DF2": -0.29, "r²SCAN+rVV10": -0.29, "optB88-vdW": -0.28, "RPBE": -0.25}, {"member": "Mo₅Si₃(110)", "rev-vdW-DF2": -0.28, "r²SCAN+rVV10": -0.24, "optB88-vdW": -0.3, "RPBE": -0.26}, {"member": "hexagonal MoSi₂(10-11)", "rev-vdW-DF2": -0.39, "r²SCAN+rVV10": -0.4, "optB88-vdW": -0.44, "RPBE": -0.32}, {"member": "tetragonal MoSi₂(110)", "rev-vdW-DF2": -0.11, "r²SCAN+rVV10": -0.02, "optB88-vdW": -0.13, "RPBE": -0.04}, {"member": "tetragonal MoSi₂(112)", "rev-vdW-DF2": -0.65, "r²SCAN+rVV10": -0.79, "optB88-vdW": -0.71, "RPBE": -0.63}, {"member": "β-Mo₂N(001)", "rev-vdW-DF2": -0.51, "r²SCAN+rVV10": -0.49, "optB88-vdW": -0.47, "RPBE": -0.49}], "agreement": {"margin": 0.05, "all methods but RPBE": {"on_each_member's_sign": {"agree": 8, "disagree": 0, "too_close_to_tell": 1}, "on_each_pair's_order": {"agree": 33, "disagree": 0, "too_close_to_tell": 3}}, "all methods": {"on_each_member's_sign": {"agree": 8, "disagree": 0, "too_close_to_tell": 1}, "on_each_pair's_order": {"agree": 33, "disagree": 0, "too_close_to_tell": 3}}, "r²SCAN+rVV10 against rev-vdW-DF2": {"on_each_member's_sign": {"agree": 8, "disagree": 0, "too_close_to_tell": 1}, "on_each_pair's_order": {"agree": 34, "disagree": 0, "too_close_to_tell": 2}, "mean_difference": -0.0289, "mean_absolute_difference_as_percent_of_the_mean_size": 10.6, "mean_absolute_difference_in_changes_between_members_as_percent_of_their_mean_size": 20.3}, "optB88-vdW against rev-vdW-DF2": {"on_each_member's_sign": {"agree": 9, "disagree": 0}, "on_each_pair's_order": {"agree": 33, "disagree": 0, "too_close_to_tell": 3}, "mean_difference": -0.0122, "mean_absolute_difference_as_percent_of_the_mean_size": 4.7, "mean_absolute_difference_in_changes_between_members_as_percent_of_their_mean_size": 8.3}, "RPBE against rev-vdW-DF2": {"on_each_member's_sign": {"agree": 8, "disagree": 0, "too_close_to_tell": 1}, "on_each_pair's_order": {"agree": 34, "disagree": 0, "too_close_to_tell": 2}, "mean_difference": 0.0744, "mean_absolute_difference_as_percent_of_the_mean_size": 12.7, "mean_absolute_difference_in_changes_between_members_as_percent_of_their_mean_size": 14.9}}}, {"quantity": "the barrier, as the rise from the reactants to the highest of them, the top and the products, in eV", "methods_and_checks": ["Plane-wave PAW DFT. rev-vdW-DF2 made the structures and vibrations, from starts that learned potentials proposed, and r²SCAN+rVV10, optB88-vdW and RPBE are single points on those structures. optB88-vdW is close kin to rev-vdW-DF2, so their agreement shows little, and RPBE has no dispersion, so it binds large fragments too weakly. A star marks what is adsorbed. Each fragment is alone in its cell on a clean face, where a film that grows is crowded and rough. Energies are electronic, with no zero-point energy unless they say so. Against 15 barriers of small molecules on Ru, Rh, Ir and NiAl, derived from measurements (three are those of functionals that match molecular beams, one of them RPBE), the mean absolute error was 0.41 eV (46% of the mean size) in rev-vdW-DF2, 0.50 (55%) in r²SCAN+rVV10, 0.35 (39%) in optB88-vdW and 0.16 (18%) in RPBE. On average rev-vdW-DF2 put the 7 from the gas 0.56 eV (77%) too low, the 5 splittings on the surface 0.29 eV (31%) too low and the 3 recombinations 0.28 eV (22%) too high. In rev-vdW-DF2, 29 differences between them of over 0.2 eV (0.87 on average) were 58% off, and 86% had the right sign. So rev-vdW-DF2 missed our pass mark (0.2 eV and 25%, with differences under 50% off and 85% right in sign). RPBE met it. Trends between faces are barely tested. No measured case had a halogen, a precursor or a large ligand, or was on Mo or a silicide. In all 26 whole reactions that were checked against tabulated enthalpies (of metal halides, carbonyls and RuO₄), all four methods put the way from the gaseous precursor to the film too far uphill, by a mean 1.6 to 1.9 eV a molecule (47% to 57% of the mean size). Their spread doesn't show this error, and how it's shared among the steps is unknown."], "members": [{"member": "Mo(110)", "rev-vdW-DF2": 0.64, "r²SCAN+rVV10": 0.72, "optB88-vdW": 0.68, "RPBE": 0.67}, {"member": "Mo(111)", "rev-vdW-DF2": 0.73, "r²SCAN+rVV10": 0.85, "optB88-vdW": 0.77, "RPBE": 0.76}, {"member": "Mo(321)", "rev-vdW-DF2": 0.39, "r²SCAN+rVV10": 0.42, "optB88-vdW": 0.44, "RPBE": 0.51}, {"member": "Mo₃Si(110)", "rev-vdW-DF2": 0.92, "r²SCAN+rVV10": 1.03, "optB88-vdW": 0.97, "RPBE": 1.04}, {"member": "Mo₅Si₃(110)", "rev-vdW-DF2": 1.0, "r²SCAN+rVV10": 1.13, "optB88-vdW": 1.03, "RPBE": 1.16}, {"member": "hexagonal MoSi₂(10-11)", "rev-vdW-DF2": 0.64, "r²SCAN+rVV10": 0.69, "optB88-vdW": 0.65, "RPBE": 0.71}, {"member": "tetragonal MoSi₂(110)", "rev-vdW-DF2": 0.87, "r²SCAN+rVV10": 0.92, "optB88-vdW": 0.93, "RPBE": 0.91}, {"member": "tetragonal MoSi₂(112)", "rev-vdW-DF2": 0.89, "r²SCAN+rVV10": 1.13, "optB88-vdW": 0.9, "RPBE": 0.95}, {"member": "β-Mo₂N(001)", "rev-vdW-DF2": 0.97, "r²SCAN+rVV10": 1.01, "optB88-vdW": 1.01, "RPBE": 0.97}], "agreement": {"margin": 0.05, "all methods but RPBE": {"on_each_member's_sign": {"agree": 9, "disagree": 0}, "on_each_pair's_order": {"agree": 28, "disagree": 2, "too_close_to_tell": 6}}, "all methods": {"on_each_member's_sign": {"agree": 9, "disagree": 0}, "on_each_pair's_order": {"agree": 27, "disagree": 2, "too_close_to_tell": 7}}, "r²SCAN+rVV10 against rev-vdW-DF2": {"on_each_member's_sign": {"agree": 9, "disagree": 0}, "on_each_pair's_order": {"agree": 28, "disagree": 1, "too_close_to_tell": 7}, "mean_difference": 0.0944, "mean_absolute_difference_as_percent_of_the_mean_size": 12.1, "mean_absolute_difference_in_changes_between_members_as_percent_of_their_mean_size": 31.6}, "optB88-vdW against rev-vdW-DF2": {"on_each_member's_sign": {"agree": 9, "disagree": 0}, "on_each_pair's_order": {"agree": 30, "disagree": 0, "too_close_to_tell": 6}, "mean_difference": 0.0367, "mean_absolute_difference_as_percent_of_the_mean_size": 4.7, "mean_absolute_difference_in_changes_between_members_as_percent_of_their_mean_size": 8.7}, "RPBE against rev-vdW-DF2": {"on_each_member's_sign": {"agree": 9, "disagree": 0}, "on_each_pair's_order": {"agree": 28, "disagree": 0, "too_close_to_tell": 8}, "mean_difference": 0.07, "mean_absolute_difference_as_percent_of_the_mean_size": 8.9, "mean_absolute_difference_in_changes_between_members_as_percent_of_their_mean_size": 27.0}}}]}